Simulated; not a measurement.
{"formula": "Na4PoS", "space_group": "I4_1/amd", "property": "refractive index and optical absorption", "method": {"name": "r²SCAN with spin–orbit coupling, by independent particles, with the shift that would give HSE06's gap without the coupling, and without excitons, local fields or phonons", "program": "dft", "known_error": "In our tests it missed 15 measured gaps of compounds of Tl, Pb or Bi by 0.4 eV on average, mostly too low, and eight refractive indices were 4% too high."}, "notes": ["Each transition is smeared by 0.1 eV, which limits how well an onset is placed.", "The remaining notes are on the crystal's structure and ground state.", "Nearly all the compounds of Po from which the hull is built are copies of like elements' compounds, so a missing competing phase is likelier than usual.", "Without spin–orbit coupling, the gap in r²SCAN+rVV10 of a compound of Pb, Bi or Po can be far wider than the real one, as it is in PbTe and Bi₂Te₃.", "With spin–orbit coupling a gap in r²SCAN+rVV10 is usually too narrow, so it needn't be nearer the real one than the gap without."], "caution": "Some of these results are doubtful; see the notes after them.", "structure": {"origin_choice": 2, "cell": {"a": 7.004, "c": 13.665}, "sites": [["Na", "16f", 0.2792, 0, 0], ["Po", "4a", 0, 0.75, 0.125], ["S", "4b", 0, 0.25, 0.375]], "relaxed_in": "r²SCAN+rVV10", "starting_structure": "a guess, made by putting other elements into another crystal's structure, with its cell estimated from like compounds, by learned potentials and a fit to DFT's volumes"}, "values": {"refractive_index_at_long_wavelengths": 2.07, "electronic_permittivity": 4.29, "refractive_index_at_589_nm": 2.34, "refractive_index_at_589_nm_by_polarisation": {"across c": 2.34, "along c": 2.33}, "birefringence_at_long_wavelengths": 0.001, "birefringence_at_589_nm": 0.01, "abbe_number": null, "onset_of_direct_absorption_at_1_per_μm_eV": 2.0, "onset_above_band_gap_eV": 0.09, "onset_of_direct_absorption_at_10_per_μm_eV": 3.3, "direct_absorption_at_589_nm_per_μm": 1.9, "efficiency_of_an_ideal_solar_cell_0.5_μm_thick_by_direct_absorption_percent": 21.9}, "ground_state": {"method": "r²SCAN+rVV10", "program": "dft", "energy_above_hull_meV_per_atom": 35, "magnetic_order": "none"}, "notes_on_the_results": {"notes": ["Every transition is moved up by 0.22 eV, which without the coupling would make the least direct gap 2.35 eV, as in HSE06. The coupling narrows r²SCAN's least direct gap by 0.44 eV, to 1.69 eV, which the shift makes 1.91 eV. It narrows r²SCAN's band gap by 0.44 eV, and the same change turns the 2.35 eV in HSE06 into 1.91 eV.", "The absorption at 589 nm is rough: near that height above the edge, a sum on this k-mesh without the coupling is up to 20% off the converged absorption. The absorption that is given below without the coupling is the converged one.", "Some polarisation reaches 1 per μm at 1.93 eV, and at 2.07 eV all of them do, a spread of 0.14 eV. By axis, it is first reached at 2.07 eV across c and 1.93 eV along c.", "Up to 9 eV, the mean ε₂, smoothed by 0.1 eV, has peaks of 5.0 at 4.6 eV and 5.8 at 6.0 eV.", "Light of 589 nm lies above the direct gap, so the index there is the real part of a complex one, which we haven't tested and which can change fast with the wavelength. The mean index rises by 0.0645 from 656 to 486 nm, for an Abbe number of 20.7, which doesn't count, since the crystal absorbs at or near those wavelengths.", "Sunlight (AM1.5G) offers 16.7 mA/cm² above the band gap of 1.91 eV, of which a film 500 nm thick on a mirror, with no reflection at its front, absorbs 14.8. With only the radiative loss of a perfect absorber with that gap, a film's efficiency would be 21.9%.", "Without the coupling, by the same functional and shift, absorption would reach 1 per μm at 2.46 eV, which is 0.11 eV above its band gap of 2.35 eV; the spread between polarisations would be 0.21 eV; the index at 589 nm would be 2.21; a film's efficiency would be 13.2%."]}, "run_times": {"this_property": ["r²SCAN single point, 2 runs (12 atoms): 9 s (32 k-points) and 20 s (147 k-points) on 4 vCPUs (Intel Xeon).", "r²SCAN single point with band energies, 2 runs (12 atoms, 32 k-points): 9 s (bands at 3 k-points) and 26 s (bands at 40 k-points) on 4 vCPUs (Intel Xeon).", "HSE06 single point with band energies (12 atoms, 32 k-points, bands at 2 k-points): 15 s on 16 vCPUs (AMD EPYC).", "r²SCAN+SOC single point with band energies (12 atoms, 32 k-points, with a search for the band edges over many further k-points): 1.7 min on 16 vCPUs (Intel Xeon).", "r²SCAN+SOC single point with independent-particle optics (12 atoms, 75 k-points, 4,800-point k-mesh for the optics, 120 empty bands): 37 min on 32 vCPUs (Intel Xeon).", "r²SCAN single point with independent-particle optics (12 atoms, 75 k-points, 4,800-point k-mesh for the optics, 60 empty bands): 3.8 min on 16 vCPUs (Intel Xeon).", "r²SCAN single point with independent-particle optics (12 atoms, 75 k-points, 60 empty bands, k·p interpolation between the k-points): 3.5 min on 4 vCPUs (Intel Xeon).", "Together these used 21 vCPU-hours."]}}